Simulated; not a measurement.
{"film": "CoSi2", "face": "CoSi₂(110)", "precursor": "Co(iPr-amd)2", "co_reactants": ["Si2H6"], "abbreviations": {"HiPr-amd": "N,N'-diisopropylacetamidine, C8H18N2", "iPr-amd": "N,N'-diisopropylacetamidinate, C8H17N2"}, "about": "A calculated cycle of thermal atomic layer deposition (ALD), in growth on one face of the film itself, so it says nothing of nucleation on another material. Its values are calculated, and use a measurement only where they say so. The precursor and the process may never have been tried, and volatility wasn't calculated. * marks an adsorbed species, (g) a gas and (s) a solid. Formulas show which atoms are joined, and no multiple bonds.", "caveat": "In rev-vdW-DF2's tests of this slab with Cl, CO and an adatom, a finer k-mesh than the energies' moved an energy of adsorption by up to 0.03 eV (1.8%), a wider cell (where the site was the same) by 0.02 eV (1.3%), and more held layers by 0.03 eV (1.8%), where the percentages are of those energies' mean size.", "series": ["Thermal ALD on CoSi₂(110) with Si2H6, in which the metal's precursor changes", "Thermal ALD on CoSi₂(110) from Co(iPr-amd)2, in which the co-reactant changes", "Thermal ALD from Co(iPr-amd)2 and Si2H6, in which the film or its face changes"], "conditions": "Co(iPr-amd)2 at 10 Pa for 2 s, then Si2H6 at 100 Pa for 10 s, each followed by 5 s in vacuum.", "method": {"slab": "The slab was cut from the crystal at rev-vdW-DF2's lattice (a = 5.349 Å), and is 7.6 Å thick, with its lowest 60% of atoms held and Co and Si outermost. In rev-vdW-DF2 its surface energy is 16% above that of the lowest face that was tried, (111), at chemical potentials midway between those of the film's equilibria with its two neighbouring solids.", "dft": "Plane-wave PAW DFT in our DFT code. Each adsorbed fragment and each step was calculated alone on a slab about 11 to 14 Å wide. Learned potentials proposed poses and paths, and rev-vdW-DF2 gave the structures and the adsorbates' harmonic vibrations. r²SCAN+rVV10, optB88-vdW and RPBE are single points on those. optB88-vdW is close kin to rev-vdW-DF2, so their agreement shows little. RPBE has no dispersion, and can leave a molecule unbound on those structures, which acts as a false barrier to its landing, so its kinetics means little for bulky precursors.", "network": "The steps were listed by rule: the loss of each ligand, the scissions of small fragments, chosen transfers of H and of ligands, and the ways to volatile products. A step outside that list may be faster. A metal complex or silane that any of our cycles doses is taken only in the pose in which it lands, even where a step makes it on the face. Some have a form that is lower by 0.2 to about 2 eV, so such a step can be far too slow. A larger ligand breaks down only by the one or two routes that a rough search with the learned potential PET-MAD found easiest, and takes H in one order. That choice matters: for one Ru precursor, adding other cycles' carbon fragments cut the growth 7 to 600 times, and the precursor's own deposition thousands of times.", "rates": "Harmonic transition-state theory, on the adsorbates' own modes less a saddle's lowest, with those under 50 cm⁻¹ raised to that, and ideal gases with their full entropy. There's no tunnelling, and equivalent paths count once. Diffusion and a molecule's landing in its adsorbed state are assumed to have no barrier. An atom joins or leaves a solid, with no barrier, as a bare adatom. On a flat face a lone one usually lies well above the solid, so the last ligand may leave more easily at a real step or island. A metal atom can also do so with one of the face's O, as at a kink, and in a further run with one halogen. Either can give etching, which may or may not be real. Where DFT's layers of a compound film's own elements, or of Al or Zn, gather into islands, atoms also pass straight between those and the solids, which can speed etching as well as growth, though a step's values are a lone adatom's. Other atoms first have to leave theirs.", "simulation": "Our own mean-field rate equations, with 15 sites a nm² and nothing fitted to measurements, ran from the clean face for up to 100 cycles. Residues can go on building up for thousands, so even a growth that isn't marked as still changing may later fall, or stop. By-products never return, one with a metal, Si or B but no C or H leaves no faster than its vapour pressure in that functional allows (where it isn't also a reactant, and the calculated solids and 100 Pa of O2 can make it up; RPBE's is often many powers of ten above the others', and can give false etching), and the face keeps its structure. In a cycle, residues stay on top and block the face, and a solid that their chemical potentials favour is only noted. The precursor was also run by itself, on the steps that all its cycles on this face share, and once more with its metal's carbides, nitrides, oxides and phosphides free to grow and one atomic layer of the film within reach. Any carbon of its own can also become graphite, with no barrier, in a third such run, and in no other. In those three its own O, and its N except on a nitride, are crowded as its other fragments are. No other solid has a surface of its own, so the model can miss the growth of an oxide that ends a real window. The cycles ended sooner only where they repeated exactly, or were very slow to integrate. Any others are marked as still changing if their deposit varied by over 5% plus 0.005 atoms a nm² in the last 30, unless they swing. A swing's mean can depend on the time steps. The metal and each calculated compound of the film's two elements can grow, with no barrier to nucleation or to mixing, though a bare metal atom reaches a compound only through its pure solid, and one atomic layer of the earlier film can react in each cycle, or in the whole of a reactant's run by itself. Many windows rest on that depth. Si or B that nothing takes up stays adsorbed, so its dose limits itself by assumption. Bare foreign adatoms that are under 1e-20 a site name no solid, unless the face also holds islands of them, or bare carbon chains.", "crowding": "A fragment's binding weakens as in DFT's layers of it, or of one with the same two or more atoms other than H, and steeply beyond the densest, which a small cell can make too sharp for a large ligand. Any other, and NH3, is raised by the layer's spreading pressure times its van der Waals footprint, and if it's volatile by at most its binding. Any attraction in DFT's layers is left out, unless single atoms gather into islands. A gas with a calculated vapour pressure counts as volatile above 1e-4 Pa, a sharp switch that can itself start or stop the growth. Only this cycle's own layers lend their curves, so another cycle on this face may crowd the same fragment differently. A molecule that may lie on top of the layer takes almost no room, so one that evaporates slowly can pile up past a layer. A metal complex's saddle is raised as its reactants are, and any other by the mean of its two sides. There are no hydrogen bonds between unlike species, so NH3 and H2O are hindered too much. In 5678 of our rev-vdW-DF2 calculations of a fragment or a saddle in a layer of another, made after this rule was chosen, the mean rise was 0.52 eV, and 0.80 eV by this rule, whose mean error was 0.50 eV (77% of the rises' mean size). 40% of those layers were of O, CO, Cl or F, and 75% on pure metals. A full layer can jam, since a step's products need their whole size in it, which can give a false lack of growth. Growth can be very sensitive to those sizes: making one residue 7% smaller cut one cycle's a hundredfold, and giving fragments that differ only in H their own sizes, in place of one, moved some onsets by over 200 K, in several functionals alike. The model also assumes that H crowds only H, that bare metal atoms crowd only each other, that a co-reactant's own O, N, halogen, Si, B, Al or Zn species crowd only each other (but for O beside a halide or oxide precursor), and that all the rest crowd each other. In DFT's layers those groups do crowd each other. The assumption stands in for a real layer's defects and for reactions on top of it, so the groups' amounts can add up to more than a real face holds. One further run has a single group. Where a layer was calculated in two cells, and its lone fragment binds more strongly in the wider one than in the narrower, that gain is left out, as is any smaller repulsion."}, "checks_against_measurements": ["This model missed our pass mark against published processes (70% of each outcome right, and temperatures within 50 K, better than guessing their median and 75% in order). So did an earlier version, whose cases guided its changes. It ran at its own doses, on flat faces, and is fitted to no case, but wasn't built blind to any. Growth counted, self-limited or not, at any temperature that the paper tried, unless one foreign solid stayed favoured. The figures are rev-vdW-DF2's. Its new cases are too few for a pass. Of 6 processes that grew the metal, it grew it in 3, but all of those are just old cases with one more dose. In 6 that grew an oxide or a nitride, it grew no metal, but nothing else either. For 7 precursors, its temperatures of decomposition were a mean 219 K from the published ones (42% of the absolute temperature; +162 K with its sign), or 120 K (23%; +40 K) if their carbon can become graphite, against 85 K for guessing their median. Many of the published ones are only upper bounds, and one is disputed. On the old cases, which are no test of the changes, it grew the metal in 19 of the 24 that did (RPBE in 4, and rev-vdW-DF2 in 2 if every adsorbate crowds every other), and wrongly in 3 of the 11 that didn't. It was off by 78 K (16%; +58 K) in 18 lowest reported temperatures of growth, against 47 K for guessing, and by 267 K (50%; +255 K) in 8 of decomposition, or 126 K (24%; +37 K) with graphite, against 86 K. Temperatures outside 50 to 650 °C count as those ends, and without graphite 9 of the 15 precursors didn't decompose below 650 °C. Most of the processes that grew the metal burn the ligands of Ru, Rh or Ir, and none confirms the model's growth from a chloride, or of a silicide or an aluminide.", "The model also missed our pass mark on published processes for Co, Cu, Ni, Pt, W and four nitrides, with no silicide or aluminide among them. They were listed beforehand, but the model was then changed after runs on closely related cycles, and a few weren't calculated. In rev-vdW-DF2 it grew the metal in 13 of 15 that did (7 if every adsorbate crowds every other, and 4 in RPBE), though two of those were only a Cu precursor's own decomposition. The count stayed at 13 until more of nitrogen's steps were added, which made it 14, but that came after these results had been seen, so the gain is no test. It grew the metal in just 2 of 12 more that had been set aside as poorer tests. It grew a conducting nitride in 2 of 10 that did, and only from 450 °C. Of 28 that gave an oxide, another nitride or nothing, it wrongly grew the conductor in 11 (4 with that crowding), and nothing in 14. With O₂ or O₃ as the only co-reactant, all 12 processes of Co, Cu, Ni and W really gave oxides, but it gave the metal in 7. It was off by a mean 122 K (23% of the absolute temperature; +89 K with its sign) in 11 lowest reported temperatures of growth, most of all on the nitrides, against 79 K for guessing their median. In 11 temperatures of decomposition, many only bounds and none on Cu or Ni, it was off by 264 K (51%; +264 K), or 135 K (26%; +84 K) with graphite, against 66 K. Those figures count as 650 °C the 2 that didn't grow below that, and the 7 that didn't decompose (1 with graphite).", "Against the tabulated enthalpies of 26 whole reactions of 12 precursors (halides, carbonyls and RuO₄), for each molecule of precursor, the mean absolute error was 1.57 eV (47% of the mean size) in rev-vdW-DF2, 1.59 (47%) in r²SCAN+rVV10, 1.94 (57%) in optB88-vdW and 1.76 (52%) in RPBE. Every one was too far uphill in every method, so the methods' spread doesn't show this error. VASP repeated three of them in all but RPBE, and was a further 0.05 to 0.36 eV uphill (2% to 13% of the error). In rev-vdW-DF2, 93 differences between them of over 0.3 eV (5.1 on average) were 15% off, and 95% had the right sign. So rev-vdW-DF2 missed our pass mark (0.5 eV and 15%). For 3 that burn two precursors' ligands, the mean absolute error was 5.53 eV (8.9% of the mean size) in rev-vdW-DF2, 4.46 (7.1%) in r²SCAN+rVV10, 5.67 (9.1%) in optB88-vdW and 4.88 (7.8%) in RPBE. So rev-vdW-DF2 missed our pass mark (the same).", "Against 15 barriers of small molecules on Ru, Rh, Ir and NiAl, derived from measurements (three are those of functionals that match molecular beams, one of them RPBE), the mean absolute error was 0.41 eV (46% of the mean size) in rev-vdW-DF2, 0.50 (55%) in r²SCAN+rVV10, 0.35 (39%) in optB88-vdW and 0.16 (18%) in RPBE. On average rev-vdW-DF2 put the 7 from the gas 0.56 eV (77%) too low, the 5 splittings on the surface 0.29 eV (31%) too low and the 3 recombinations 0.28 eV (22%) too high. In rev-vdW-DF2, 29 differences between them of over 0.2 eV (0.87 on average) were 58% off, and 86% had the right sign. So rev-vdW-DF2 missed our pass mark (0.2 eV and 25%, with differences under 50% off and 85% right in sign). RPBE met it. Trends between faces are barely tested. No measured case had a halogen, a precursor or a large ligand, or was on Mo or a silicide.", "Against 9 binding energies of H, O and small molecules on Ru, Rh and Ir, derived from measurements, the mean absolute error was 0.33 eV (29% of the mean size) in rev-vdW-DF2, 0.49 (43%) in r²SCAN+rVV10, 0.33 (29%) in optB88-vdW and 0.29 (25%) in RPBE. In rev-vdW-DF2, all of them were too strong. RPBE's error is mostly that of NH₃ and two alkanes, which it binds too weakly or not at all. In rev-vdW-DF2, 7 differences between them of over 0.2 eV (0.61 on average) were 25% off, and 100% had the right sign. So rev-vdW-DF2 missed our pass mark (0.2 eV and 25%, with differences under 50% off and 85% right in sign). Trends between faces are barely tested. No measured case had a halogen, a precursor or a large ligand, or was on Mo or a compound."], "this_network": {"fragments": 84, "steps": {"with a saddle": 112, "with no saddle on their lowest proposed path": 3, "with an estimated top": 1, "dropped, since a fragment of theirs falls apart by itself": 1}, "layers": 16}, "how_steps_are_given": "Each functional's list is the reaction energy and the barrier (electronic, in eV), and log10 of the rate constant per second at 200, 300 and 400 °C. All are for the bare face, and count from reactants that lie apart, so crowding changes them. A rate is the constant times each reactant's coverage, and a landing's is for one site at its dose's pressure. The bonds and the prefactor are rev-vdW-DF2's, and the prefactor goes with the electronic barrier at 300 °C. The lists of fastest steps rank only scissions, chosen transfers and desorption, and not additions or most other reverse steps, which may be faster.", "cycle": {"simulation": "rev-vdW-DF2's at 400 °C", "outcome": "no growth of CoSi2, with solid C favoured", "route": "A closed route for one unit of film, which doesn't run at any useful rate. It's pieced together from the commonest steps in any of that simulation's cycles, with a preference for taking up a co-reactant and for ordinary by-products.", "net": {"reaction": "Co(iPr-amd)2(g) + Si2H6(g) → CoSi2(s) + 2 HiPr-amd(g) + 2 H2(g)", "electronic energy, and free energy at 200, 300 and 400 °C with each gas at 1 bar, in eV": {"rev-vdW-DF2": [-3.78, -4.89, -5.14, -5.39], "r²SCAN+rVV10": [-3.12, -4.23, -4.47, -4.72], "optB88-vdW": [-3.23, -4.34, -4.58, -4.83], "RPBE": [-3.31, -4.42, -4.67, -4.92]}, "agreement": "The functionals agree on the sign at 300 °C, where they differ by up to 0.67 eV, or 14% of its mean size.", "by_other_methods": {"about": "Enthalpy at 298 K, partly from measurement. The gases and the solid's free atoms are in each method, in Gaussians, with rev-vdW-DF2's vibrations. The atoms condense by their elements' measured enthalpies of sublimation (CRC Handbook, 2000), and a compound forms from its elements in rev-vdW-DF2. It has no spin–orbit coupling, whose lowering of a heavy atom would put deposition further downhill. No rate or simulation uses it. Against the tabulated enthalpies of 12 reductions of gaseous halides and oxides by H₂, the mean absolute error was 0.46 eV (20% of the mean size) in ωB97M-V, 0.55 (23%) in ωB97M(2) and 0.35 (15%) in CCSD(T). So ωB97M-V missed our pass mark (0.5 eV and 15%). On the 26 reactions by which the slabs' methods were checked, the mean absolute error was 0.72 eV (21% of the mean size) in ωB97M-V, 0.85 (25%) in ωB97M(2) and 0.32 (9.4%) in CCSD(T). On the 3 that burn ligands, the mean absolute error was 1.68 eV (2.7% of the mean size) in ωB97M-V, 1.68 (2.7%) in ωB97M(2) and 0.32 (2.1%) in CCSD(T) (on the 1 that gave a value). No scored case had Rh or Ir. The double hybrid ωB97M(2) can break down on Ni and Co complexes: it gives 4.0 eV for Ni(CO)4 → Ni + 4 CO, over twice CCSD(T)'s 1.9. No scored case had Co.", "enthalpy_at_25_°C_eV": {"ωB97M-V": -3.14, "ωB97M(2)": -2.93}}}, "doses": [{"dose": "Co(iPr-amd)2", "sum": "Co(iPr-amd)2(g) + 4 Si* → CoSi2(s) + 2 SiN(C(CH3)(NCH(CH3)2))(CH(CH3)2)*", "steps": [{"step": "Co(iPr-amd)2(g) → Co(iPr-amd)2*", "rev-vdW-DF2": [-2.75, 0.0, 3.6, 3.6, 3.6], "r²SCAN+rVV10": [-2.38, 0.0, 3.6, 3.6, 3.6], "optB88-vdW": [-2.88, 0.0, 3.6, 3.6, 3.6], "RPBE": [0.94, 0.94, -16.7, -14.8, -13.4]}, {"step": "Co(iPr-amd)2* → Co(iPr-amd)* + iPr-amd*", "note": "Its top is the highest of several saddles. In DFT further bonds parted beyond its top.", "rev-vdW-DF2": [-3.17, 0.55, 7.4, 8.4, 9.0], "r²SCAN+rVV10": [-3.31, 0.33, 9.7, 10.2, 10.6], "optB88-vdW": [-2.94, 0.47, 8.2, 9.0, 9.6], "RPBE": [-3.39, 0.47, 8.2, 9.0, 9.6], "bonds_at_the_saddle": "Co–N 3.02 Å", "log10_prefactor": 13.1}, {"step": "Co(iPr-amd)* → Co* + iPr-amd*", "rev-vdW-DF2": [-0.39, 0.38, 8.5, 9.1, 9.6], "r²SCAN+rVV10": [-0.41, 0.37, 8.6, 9.2, 9.7], "optB88-vdW": [-0.41, 0.4, 8.3, 9.0, 9.5], "RPBE": [-0.44, 0.56, 6.6, 7.5, 8.2], "bonds_at_the_saddle": "Co–N 2.32 Å", "log10_prefactor": 12.5}, {"step": "iPr-amd* + Si* → SiN(C(CH3)(NCH(CH3)2))(CH(CH3)2)*", "times": "2", "rev-vdW-DF2": [-0.33, 0.6, 6.8, 7.8, 8.6], "r²SCAN+rVV10": [-0.32, 0.78, 4.8, 6.2, 7.2], "optB88-vdW": [-0.23, 0.7, 5.7, 6.9, 7.8], "RPBE": [-0.54, 0.48, 8.0, 8.8, 9.4], "bonds_at_the_saddle": "N–Si 2.31 Å", "log10_prefactor": 13.1}, {"step": "Co* → Co(s)", "reaction_energy_eV": {"rev-vdW-DF2": 1.18, "r²SCAN+rVV10": 1.08, "optB88-vdW": 1.07, "RPBE": 1.26}}, {"step": "1/2 Co(s) + Si* → 1/2 CoSi2(s)", "times": "2", "reaction_energy_eV": {"rev-vdW-DF2": -0.68, "r²SCAN+rVV10": -0.55, "optB88-vdW": -0.61, "RPBE": -0.56}}]}, {"dose": "Si2H6", "sum": "2 SiN(C(CH3)(NCH(CH3)2))(CH(CH3)2)* + Si2H6(g) → 2 HiPr-amd(g) + 2 H2(g) + 4 Si*", "steps": [{"step": "SiN(C(CH3)(NCH(CH3)2))(CH(CH3)2)* → iPr-amd* + Si*", "times": "2", "rev-vdW-DF2": [0.33, 0.93, 3.3, 5.0, 6.2], "r²SCAN+rVV10": [0.32, 1.1, 1.5, 3.5, 4.9], "optB88-vdW": [0.23, 0.93, 3.3, 5.0, 6.2], "RPBE": [0.54, 1.03, 2.3, 4.1, 5.4], "bonds_at_the_saddle": "N–Si 2.31 Å", "log10_prefactor": 13.2}, {"step": "Si2H6(g) → 2 SiH2* + 2 H*", "note": "No minimum was found for Si2H6*, whose pieces stand for it.", "rev-vdW-DF2": [-2.1, 0.0, 5.0, 5.0, 4.9], "r²SCAN+rVV10": [-2.85, 0.0, 5.0, 5.0, 4.9], "optB88-vdW": [-1.72, 0.0, 5.0, 5.0, 4.9], "RPBE": [-1.16, 0.0, 5.0, 5.0, 4.9]}, {"step": "SiH2* → SiH* + H*", "times": "2", "rev-vdW-DF2": [-0.36, 0.02, 12.9, 12.9, 12.9], "r²SCAN+rVV10": [-0.53, 0.0, 13.0, 13.1, 13.1], "optB88-vdW": [-0.28, 0.09, 12.2, 12.3, 12.4], "RPBE": [-0.4, 0.0, 13.0, 13.1, 13.1], "bonds_at_the_saddle": "Si–H 2.02 Å", "log10_prefactor": 13.1}, {"step": "SiH* → Si* + H*", "times": "2", "rev-vdW-DF2": [0.36, 0.63, 7.0, 8.1, 8.9], "r²SCAN+rVV10": [0.41, 0.77, 5.5, 6.9, 7.9], "optB88-vdW": [0.27, 0.56, 7.8, 8.8, 9.5], "RPBE": [0.41, 0.68, 6.4, 7.7, 8.5], "bonds_at_the_saddle": "Si–H 2.20 Å", "log10_prefactor": 13.7}, {"step": "iPr-amd* + H* → HiPr-amd*", "times": "2", "rev-vdW-DF2": [0.16, 0.88, 3.8, 5.4, 6.5], "r²SCAN+rVV10": [0.2, 0.97, 2.8, 4.6, 5.8], "optB88-vdW": [0.15, 0.92, 3.3, 5.0, 6.2], "RPBE": [0.36, 0.86, 4.0, 5.6, 6.7], "bonds_at_the_saddle": "N–H 1.37 Å", "log10_prefactor": 13.1}, {"step": "HiPr-amd* → HiPr-amd(g)", "times": "2", "rev-vdW-DF2": [1.73, 1.73, 2.6, 5.7, 7.8], "r²SCAN+rVV10": [2.03, 2.03, -0.7, 3.0, 5.5], "optB88-vdW": [1.84, 1.84, 1.4, 4.7, 7.0], "RPBE": [-0.37, 0.0, 13.0, 13.1, 13.1], "log10_prefactor": 20.9}, {"step": "2 H* → H2*", "times": "2", "rev-vdW-DF2": [0.13, 0.34, 10.7, 11.4, 11.8], "r²SCAN+rVV10": [0.29, 0.49, 9.2, 10.1, 10.7], "optB88-vdW": [0.09, 0.34, 10.7, 11.4, 11.8], "RPBE": [0.07, 0.31, 11.1, 11.7, 12.1], "bonds_at_the_saddle": "H–H 1.38 Å", "log10_prefactor": 14.4}, {"step": "H2* → H2(g)", "times": "2", "rev-vdW-DF2": [0.39, 0.39, 11.3, 11.8, 12.2], "r²SCAN+rVV10": [0.52, 0.52, 9.9, 10.7, 11.2], "optB88-vdW": [0.36, 0.36, 11.6, 12.1, 12.4], "RPBE": [0.22, 0.22, 13.0, 13.1, 13.1], "log10_prefactor": 15.3}]}]}, "competing_reactions": {"fastest_steps_of_each_reactant_and_ligand": {"Co(iPr-amd)2*": [{"step": "Co(iPr-amd)2* → Co(iPr-amd)* + iPr-amd*", "values": "as above"}, {"step": "Co(iPr-amd)2* + H* → Co(iPr-amd)* + HiPr-amd*", "note": "Its top is the highest of several saddles.", "rev-vdW-DF2": [-3.0, 0.59, 7.1, 8.1, 8.9], "r²SCAN+rVV10": [-3.11, 0.73, 5.7, 6.9, 7.8], "optB88-vdW": [-2.78, 0.62, 6.8, 7.9, 8.6], "RPBE": [-3.03, 0.63, 6.8, 7.8, 8.6], "bonds_at_the_saddle": "Co–N 1.96 Å, N–H 1.52 Å", "log10_prefactor": 13.3}, {"step": "Co(iPr-amd)2* → Co(CH3CH(CH3)NC(CH2)NCH(CH3)CH3)(iPr-amd)* + H*", "rev-vdW-DF2": [-0.19, 0.56, 7.1, 8.0, 8.5], "r²SCAN+rVV10": [-0.34, 0.2, 11.0, 11.1, 11.2], "optB88-vdW": [-0.14, 0.57, 7.0, 7.8, 8.4], "RPBE": [-0.18, 0.8, 4.5, 5.8, 6.7], "bonds_at_the_saddle": "C–H 1.48 Å", "log10_prefactor": 12.9}, {"step": "Co(iPr-amd)2* → Co(iPr-amd)2(g)", "rev-vdW-DF2": [2.75, 2.75, -6.0, -1.0, 2.5], "r²SCAN+rVV10": [2.38, 2.38, -2.1, 2.2, 5.2], "optB88-vdW": [2.88, 2.88, -7.4, -2.1, 1.5], "RPBE": [-0.94, 0.0, 13.0, 13.1, 13.1], "log10_prefactor": 23.2}], "iPr-amd*": [{"step": "iPr-amd* → CH3CH(CH3)NCCH3* + CH3CH(CH3)N*", "rev-vdW-DF2": [-1.03, 0.7, 5.8, 7.0, 7.8], "r²SCAN+rVV10": [-1.13, 0.62, 6.7, 7.7, 8.4], "optB88-vdW": [-1.13, 0.71, 5.7, 6.9, 7.7], "RPBE": [-1.1, 0.91, 3.5, 5.1, 6.2], "bonds_at_the_saddle": "C–N 1.94 Å", "log10_prefactor": 13.1}, {"step": "iPr-amd* → CH3CH(CH3)NC(CH2)NCH(CH3)CH3* + H*", "rev-vdW-DF2": [0.39, 1.01, 3.8, 5.3, 6.4], "r²SCAN+rVV10": [0.19, 0.97, 4.2, 5.6, 6.6], "optB88-vdW": [0.49, 1.18, 2.0, 3.8, 5.1], "RPBE": [0.95, 1.54, -1.8, 0.7, 2.4], "bonds_at_the_saddle": "C–H 1.58 Å", "log10_prefactor": 14.2}]}, "the_precursor_alone": {"about": "One dose and purge of the precursor on the clean face at 400 °C, in rev-vdW-DF2's simulation.", "gases_given_off_less_taken_up_per_nm2": {"H2(g)": 13, "HCN(g)": 2.0, "Co(iPr-amd)2(g)": -1.1, "C2H2(g)": 0.29}, "left_on_each_nm2": {"Si*": 6.9, "Co*": 3.9, "CHCC*": 2.9, "CHC(CH)N*": 1.9, "N*": 0.3, "SiN(C(CH3)(NCH(CH3)2))(CH(CH3)2)*": 0.12}, "one_of_its_routes": "Co(iPr-amd)2(g) → Co* + 3 CHC(CH)N* + HCN(g) + 2 CHCC* + 25/2 H2(g)", "steps": [{"step": "Co(iPr-amd)2(g) → Co(iPr-amd)2*", "values": "as above"}, {"step": "Co(iPr-amd)2* → Co(CH3CH(CH3)NC(CH2)NCH(CH3)CH3)(iPr-amd)* + H*", "values": "as above"}, {"step": "Co(CH3CH(CH3)NC(CH2)NCH(CH3)CH3)(iPr-amd)* → Co(iPr-amd)* + CH3CH(CH3)NC(CH2)NCH(CH3)CH3*", "note": "Its lowest proposed path had no saddle. Any further barrier is the height of a pose on that path over the lowest one.", "rev-vdW-DF2": [-2.59, 0.15, 11.0, 11.4, 11.6], "r²SCAN+rVV10": [-2.78, 0.0, 13.0, 13.1, 13.1], "optB88-vdW": [-2.3, 0.19, 10.6, 11.0, 11.3], "RPBE": [-2.26, 0.45, 7.8, 8.7, 9.4], "log10_prefactor": 12.7}, {"step": "Co(iPr-amd)* → Co* + iPr-amd*", "values": "as above"}, {"step": "CH3CH(CH3)NC(CH2)NCH(CH3)CH3* → CH3CH(CH3)NC(CH)NCH(CH3)CH3* + H*", "rev-vdW-DF2": [-0.13, 0.69, 7.4, 8.4, 9.1], "r²SCAN+rVV10": [-0.27, 0.7, 7.3, 8.4, 9.1], "optB88-vdW": [-0.05, 0.8, 6.3, 7.5, 8.4], "RPBE": [-0.04, 0.78, 6.5, 7.7, 8.5], "bonds_at_the_saddle": "C–H 1.75 Å", "log10_prefactor": 14.5}, {"step": "iPr-amd* → CH3CH(CH3)NCCH3* + CH3CH(CH3)N*", "values": "as above"}, {"step": "CH3CH(CH3)NC(CH)NCH(CH3)CH3* → CH3CH(CH3)NC(C)NCH(CH3)CH3* + H*", "rev-vdW-DF2": [-0.02, 0.39, 9.9, 10.5, 10.9], "r²SCAN+rVV10": [-0.07, 0.43, 9.5, 10.2, 10.7], "optB88-vdW": [-0.02, 0.42, 9.6, 10.3, 10.7], "RPBE": [-0.03, 0.43, 9.5, 10.2, 10.7], "bonds_at_the_saddle": "C–H 1.72 Å", "log10_prefactor": 14.0}, {"step": "CH3CH(CH3)NC(C)NCH(CH3)CH3* → CH3CH(CH3)NCC* + CH3CH(CH3)N*", "rev-vdW-DF2": [0.1, 0.75, 5.7, 7.1, 8.0], "r²SCAN+rVV10": [0.14, 0.77, 5.6, 6.9, 7.9], "optB88-vdW": [-0.04, 0.68, 6.5, 7.7, 8.6], "RPBE": [-0.18, 0.68, 6.6, 7.8, 8.6], "bonds_at_the_saddle": "C–N 2.14 Å", "log10_prefactor": 13.7}, {"step": "CH3CH(CH3)NCCH3* → CH3CH(CH2)NCCH3* + H*", "rev-vdW-DF2": [0.25, 0.86, 4.8, 6.2, 7.2], "r²SCAN+rVV10": [0.1, 0.82, 5.2, 6.5, 7.5], "optB88-vdW": [0.34, 0.96, 3.7, 5.3, 6.4], "RPBE": [0.44, 1.01, 3.2, 4.9, 6.1], "bonds_at_the_saddle": "C–H 1.59 Å", "log10_prefactor": 13.7}, {"step": "CH3CH(CH2)NCCH3* → CH3C(CH2)NCCH3* + H*", "rev-vdW-DF2": [0.32, 0.91, 4.5, 5.9, 6.9], "r²SCAN+rVV10": [0.3, 0.96, 3.9, 5.4, 6.5], "optB88-vdW": [0.33, 0.98, 3.7, 5.3, 6.3], "RPBE": [0.48, 1.15, 1.9, 3.8, 5.1], "bonds_at_the_saddle": "C–H 1.49 Å", "log10_prefactor": 13.9}, {"step": "CH3C(CH2)NCCH3* → CH3CNC(CH2)CH2* + H*", "rev-vdW-DF2": [0.1, 0.63, 7.8, 8.7, 9.4], "r²SCAN+rVV10": [-0.12, 0.45, 9.8, 10.4, 10.8], "optB88-vdW": [0.21, 0.82, 5.8, 7.1, 8.0], "RPBE": [0.32, 0.81, 5.9, 7.2, 8.1], "bonds_at_the_saddle": "C–H 1.48 Å", "log10_prefactor": 14.3}, {"step": "CH3CNC(CH2)CH2* → CH2C(CH2)NCCH2* + H*", "rev-vdW-DF2": [0.21, 0.58, 7.2, 8.2, 8.8], "r²SCAN+rVV10": [0.06, 0.51, 8.0, 8.8, 9.4], "optB88-vdW": [0.31, 0.68, 6.2, 7.3, 8.1], "RPBE": [0.33, 0.8, 4.9, 6.3, 7.2], "bonds_at_the_saddle": "C–H 1.54 Å", "log10_prefactor": 13.3}, {"step": "CH2C(CH2)NCCH2* → CH2CNCCH2* + CH2*", "rev-vdW-DF2": [-0.09, 1.37, -0.5, 2.0, 3.7], "r²SCAN+rVV10": [-0.14, 1.38, -0.6, 1.9, 3.6], "optB88-vdW": [-0.13, 1.43, -1.1, 1.5, 3.2], "RPBE": [-0.11, 1.42, -1.0, 1.5, 3.3], "bonds_at_the_saddle": "C–C 2.17 Å", "log10_prefactor": 14.0}, {"step": "CH3CH(CH3)NCC* → CH3CH(CH3)N* + C2*", "rev-vdW-DF2": [-0.35, 0.59, 7.5, 8.5, 9.3], "r²SCAN+rVV10": [-0.57, 0.56, 7.8, 8.8, 9.5], "optB88-vdW": [-0.42, 0.61, 7.3, 8.4, 9.2], "RPBE": [-0.5, 0.54, 8.1, 9.0, 9.7], "bonds_at_the_saddle": "C–N 1.92 Å", "log10_prefactor": 13.8}, {"step": "CH2CNCCH2* → CH2CNCCH* + H*", "rev-vdW-DF2": [0.51, 0.89, 4.6, 6.0, 7.1], "r²SCAN+rVV10": [0.38, 0.85, 5.0, 6.3, 7.3], "optB88-vdW": [0.57, 0.98, 3.6, 5.2, 6.4], "RPBE": [0.66, 1.04, 3.0, 4.7, 5.9], "bonds_at_the_saddle": "C–H 1.71 Å", "log10_prefactor": 13.8}, {"step": "CH3CH(CH3)N* → CH3CH(CH2)N* + H*", "times": "3", "rev-vdW-DF2": [0.39, 1.16, 1.3, 3.3, 4.6], "r²SCAN+rVV10": [0.17, 1.17, 1.1, 3.1, 4.5], "optB88-vdW": [0.52, 1.25, 0.3, 2.4, 3.9], "RPBE": [0.69, 1.32, -0.4, 1.8, 3.4], "bonds_at_the_saddle": "C–H 1.62 Å", "log10_prefactor": 13.4}, {"step": "CH3CH(CH2)N* → CH3CH(CH)N* + H*", "times": "3", "rev-vdW-DF2": [0.05, 0.44, 9.5, 10.1, 10.6], "r²SCAN+rVV10": [0.04, 0.47, 9.1, 9.8, 10.4], "optB88-vdW": [0.02, 0.46, 9.2, 9.9, 10.4], "RPBE": [0.14, 0.49, 8.9, 9.7, 10.2], "bonds_at_the_saddle": "C–H 1.79 Å", "log10_prefactor": 14.0}, {"step": "CH3CH(CH)N* → CH3C(CH)N* + H*", "times": "3", "rev-vdW-DF2": [-0.01, 0.7, 7.6, 8.6, 9.3], "r²SCAN+rVV10": [-0.18, 0.65, 8.0, 9.0, 9.7], "optB88-vdW": [0.06, 0.8, 6.5, 7.7, 8.6], "RPBE": [-0.01, 0.7, 7.5, 8.5, 9.3], "bonds_at_the_saddle": "C–H 1.48 Å", "log10_prefactor": 14.7}, {"step": "CH2CNCCH* → CHCN* + CH2C*", "rev-vdW-DF2": [0.34, 1.58, -2.3, 0.6, 2.6], "r²SCAN+rVV10": [0.32, 1.62, -2.7, 0.3, 2.4], "optB88-vdW": [0.16, 1.48, -1.2, 1.5, 3.4], "RPBE": [0.11, 1.25, 1.3, 3.5, 5.1], "bonds_at_the_saddle": "N–C 2.24 Å", "log10_prefactor": 14.5}, {"step": "CH3C(CH)N* → CH2C(CH)N* + H*", "times": "3", "rev-vdW-DF2": [0.02, 0.98, 3.6, 5.2, 6.3], "r²SCAN+rVV10": [-0.2, 1.01, 3.3, 4.9, 6.1], "optB88-vdW": [0.13, 1.01, 3.3, 4.9, 6.0], "RPBE": [0.29, 1.11, 2.3, 4.1, 5.3], "bonds_at_the_saddle": "C–H 1.74 Å", "log10_prefactor": 13.8}, {"step": "CH2C(CH)N* → CHC(CH)N* + H*", "times": "3", "rev-vdW-DF2": [0.32, 0.62, 7.8, 8.8, 9.5], "r²SCAN+rVV10": [0.28, 0.67, 7.3, 8.4, 9.1], "optB88-vdW": [0.33, 0.66, 7.4, 8.4, 9.2], "RPBE": [0.36, 0.68, 7.2, 8.3, 9.1], "bonds_at_the_saddle": "C–H 1.82 Å", "log10_prefactor": 14.2}, {"step": "CHCN* → CN* + CH*", "rev-vdW-DF2": [0.31, 1.22, 0.4, 2.6, 4.1], "r²SCAN+rVV10": [0.13, 1.36, -1.1, 1.3, 3.1], "optB88-vdW": [0.3, 1.19, 0.7, 2.8, 4.3], "RPBE": [0.24, 1.2, 0.6, 2.7, 4.3], "bonds_at_the_saddle": "C–C 2.38 Å", "log10_prefactor": 13.3}, {"step": "CH2C* → CHC* + H*", "rev-vdW-DF2": [0.41, 1.16, 2.1, 4.0, 5.4], "r²SCAN+rVV10": [0.14, 0.96, 4.3, 5.8, 6.9], "optB88-vdW": [0.56, 1.36, 0.0, 2.3, 3.9], "RPBE": [0.53, 1.21, 1.6, 3.6, 5.1], "bonds_at_the_saddle": "C–H 1.55 Å", "log10_prefactor": 14.3}, {"step": "CHC* → C2* + H*", "rev-vdW-DF2": [0.43, 1.29, 0.8, 3.1, 4.6], "r²SCAN+rVV10": [0.31, 1.4, -0.4, 2.0, 3.7], "optB88-vdW": [0.41, 1.31, 0.6, 2.9, 4.5], "RPBE": [0.49, 1.3, 0.7, 2.9, 4.5], "bonds_at_the_saddle": "C–H 1.61 Å", "log10_prefactor": 14.4}, {"step": "CH2* → CH* + H*", "rev-vdW-DF2": [0.41, 1.3, 0.5, 2.7, 4.3], "r²SCAN+rVV10": [0.22, 1.42, -0.8, 1.7, 3.4], "optB88-vdW": [0.49, 1.29, 0.6, 2.8, 4.4], "RPBE": [0.45, 1.3, 0.5, 2.7, 4.3], "bonds_at_the_saddle": "C–H 1.68 Å", "log10_prefactor": 14.1}, {"step": "CN* + H* → HCN*", "rev-vdW-DF2": [-0.37, 0.52, 7.4, 8.3, 9.0], "r²SCAN+rVV10": [-0.22, 0.87, 3.7, 5.3, 6.4], "optB88-vdW": [-0.38, 0.52, 7.4, 8.3, 9.0], "RPBE": [-0.41, 0.55, 7.1, 8.1, 8.8], "bonds_at_the_saddle": "C–H 1.75 Å", "log10_prefactor": 12.9}, {"step": "HCN* → HCN(g)", "rev-vdW-DF2": [1.46, 1.46, 2.2, 4.8, 6.6], "r²SCAN+rVV10": [1.75, 1.75, -0.9, 2.2, 4.4], "optB88-vdW": [1.39, 1.39, 3.0, 5.4, 7.1], "RPBE": [0.78, 0.78, 9.4, 10.7, 11.7], "log10_prefactor": 17.6}, {"step": "C2* + CH* → CHCC*", "times": "2", "rev-vdW-DF2": [-0.5, 1.14, 1.1, 3.2, 4.7], "r²SCAN+rVV10": [-0.31, 1.44, -2.0, 0.6, 2.4], "optB88-vdW": [-0.46, 1.14, 1.2, 3.3, 4.7], "RPBE": [-0.43, 1.18, 0.7, 2.9, 4.4], "bonds_at_the_saddle": "C–C 2.26 Å", "log10_prefactor": 13.3}, {"step": "2 H* → H2*", "times": "25/2", "values": "as above"}, {"step": "H2* → H2(g)", "times": "25/2", "values": "as above"}]}, "by_thermodynamics": {"about": "Each reactant's most favourable overall reaction by itself or with the film, whatever its rate, among the calculated solids and this network's gases, by rev-vdW-DF2's free energy at 300 °C.", "Co(iPr-amd)2": {"reaction": "20 CoSi2(s) + Co(iPr-amd)2(g) → Si3N4(s) + 21 CoSi(s) + 16 SiC(s) + 17 H2(g)", "electronic energy, and free energy at 200, 300 and 400 °C with each gas at 1 bar, in eV": {"rev-vdW-DF2": [-10.47, -21.76, -23.35, -24.94], "r²SCAN+rVV10": [-9.68, -20.98, -22.57, -24.15], "optB88-vdW": [-11.3, -22.59, -24.18, -25.77], "RPBE": [-4.65, -15.94, -17.53, -19.12]}, "agreement": "The functionals agree on the sign at 300 °C, where they differ by up to 6.65 eV, or 30% of its mean size."}, "Si2H6": {"reaction": "Si2H6(g) → 2 Si(s) + 3 H2(g)", "electronic energy, and free energy at 200, 300 and 400 °C with each gas at 1 bar, in eV": {"rev-vdW-DF2": [-0.58, -1.56, -1.74, -1.92], "r²SCAN+rVV10": [-0.48, -1.46, -1.64, -1.82], "optB88-vdW": [-0.52, -1.49, -1.67, -1.86], "RPBE": [-0.12, -1.1, -1.28, -1.46]}, "agreement": "The functionals agree on the sign at 300 °C, where they differ by up to 0.46 eV, or 29% of its mean size."}}, "decomposition_in_the_gas": {"method": "Single points in Gaussian bases in our DFT code, on PBE0-D3(BJ) structures, for the single steps that a search with the learned potential OrbMol-v2 found likeliest. Saddles have transition-state theory's rates, and bonds that break without one a ceiling, from rejoining at every collision. The rates are for 10 Pa of the vapour in 100 Pa of N2, and are forward ones alone, so less is lost where the products rejoin. Surfaces, chains and routes of several steps aren't counted, and can be far faster. Against 5 measured rates of silanes' and aluminium alkyls' eliminations at high pressure, the rates were off by a mean factor of 18.1 in ωB97M-V, 19.8 in PBE0-D3(BJ) and 86.0 in r²SCAN-D4. As free-energy barriers, in ωB97M-V, 8 differences between them of over 0.2 eV (0.68 on average) were 29% off, and 100% had the right sign. So ωB97M-V missed our pass mark (tenfold, with differences under 50% off and 85% right in sign). No transition metal's rate was checked, nor the slowing at low pressure. These rates aren't in the simulation.", "Co(iPr-amd)2": {"fastest_at_400_°C": "Co(iPr-amd)2 → CoH(iPr-amd) + CH3CH(CH3)NC(CH3)NC(CH3)CH3", "log10 of the calculated channels' forward rate per second at 200, 300 and 400 °C": {"ωB97M-V": [-5.5, -2.3, 0.0], "PBE0-D3(BJ)": [-6.2, -1.9, 0.3], "r²SCAN-D4": [-5.7, -0.9, 1.3], "ωB97M(2)": [-6.5, -2.5, -0.1]}}, "Si2H6": {"fastest_at_400_°C": "Si2H6 → SiH4 + SiH2", "doubts": ["Some of these results are doubtful; see the notes after them."], "log10 of the calculated channels' forward rate per second at 200, 300 and 400 °C": {"ωB97M-V": [-7.6, -3.8, -1.2], "PBE0-D3(BJ)": [-9.8, -5.4, -2.5], "r²SCAN-D4": [-9.9, -5.5, -2.6], "ωB97M(2)": [-8.0, -4.1, -1.5], "CCSD(T)": [-8.0, -4.1, -1.5]}, "notes_on_the_results": {"doubts": ["This molecule is one of the check's. At 327 °C and high pressure, ωB97M-V's rate for single molecules is 25 times too fast."]}}}}, "simulated_growth": {"about": "Simulated every 25 °C. Growth is the metal's atoms a nm² in the last cycle, and counts from 0.15. It's unlimited, as in chemical vapour deposition, if it's over 30 or if a dose of the precursor by itself still deposits over a quarter as much after 200 to 1,900 s of it, on the shared steps, which lack any traps or routes that this cycle's add. That deposit may then still be changing, by tenfold or more. What one reactant deposits otherwise is named at about that share, and etching is a net loss of the metal. Such rates assume an endless supply of gas. Self-limited growth needn't be saturated, since the cycle may clear the residues that stop a reactant by itself. A window is where growth is self-limited, the metal's share of the deposit is within 9 at.% of the film's, the precursor doesn't go on depositing with its residues, and no foreign solid is named. One is named only if it's favoured at the end of every dose (in unlimited growth, of the precursor's), among the elements and the incomplete set of compounds, nearly all binary, that were calculated. The face also has to hold over one atom a nm² of each of its foreign elements, even if only in whole ligands, so a solid may be favoured within a window too. Of several, the one that gains most for each of its atoms is named, though another may be more stable. All four functionals put every checked deposition from a halide, a carbonyl or RuO4 too far uphill, by about half of its enthalpy's mean size, so a lack of growth, or etching, may be false even where they agree.", "doubt": "As the precursor lands, a ligand already lets go of much of its hold on the metal, so its binding includes that, and its first barriers aren't those of the whole molecule. Whether a search finds such a form is partly chance, and can make similar precursors' binding differ by over 2 eV. The precursor's carbon has no sink in the model's main runs, so any that stays shuts the face, and limits the growth by assumption. A lack of deposition by the precursor alone, or a window's upper end, is therefore no sign that it's stable. In the other limit, if its carbon can also become graphite with no barrier, which may be too easy, the precursor alone first goes on depositing at 375 °C in rev-vdW-DF2. Only bare C atoms and chains become graphite, so any other fragments can jam the face, and delay that by over 100 K. Each functional takes free Co(iPr-amd)2 at its own lowest spin, with 1 unpaired electron in rev-vdW-DF2, but 3 in r²SCAN+rVV10 and 3 in RPBE. On the face they all began from rev-vdW-DF2's spin, so one that favours another may bind it too weakly, by up to several tenths of an eV.", "rev-vdW-DF2": {"outcomes": {"50 to 275 °C": "no growth of CoSi2, with solid C favoured", "300 to 350 °C": "no growth of CoSi2, with solid Si3N4 favoured", "375 to 650 °C": "no growth of CoSi2, with solid C favoured"}, "°C": [100, 150, 200, 250, 300, 350, 400], "Co in a cycle": [0, 0, 0, 0, 0, 0, 0], "Si in a cycle": [0.0094, 0, 0, 0, 0, 0, 0], "Co from the precursor alone, with no sink for its carbon": [0, 0, 0, 0, 0, 0, 0], "Co from the precursor alone, if its residues can form solids, and its carbon graphite, with no barrier": [0, 0, 0, 0, 0, 0.015, 0.95], "still_changing_in_the_last_cycle": "100 °C", "C left in broken ligands by its first dose": [29, 27, 22, 21, 21, 19, 15], "at_400_°C_where_the_cycles_give_no_growth": {"left_on_each_nm2": {"Si*": 15, "CHCC*": 5.2, "C2*": 0.07}, "most_limiting_step": "The face is still slowly filling with C, of which the doses remove less than they bring."}}, "r²SCAN+rVV10": {"outcomes": {"50 to 75 °C": "no growth of CoSi2, with solid SiC favoured", "100 to 150 °C": "no growth of CoSi2, with solid C favoured", "175 to 200 °C": "no growth of CoSi2, with solid SiC favoured", "225 to 250 °C": "no growth of CoSi2, with solid C favoured", "275 °C": "no growth of CoSi2, with solid SiC favoured", "300 to 400 °C": "no growth of CoSi2, with solid Si3N4 favoured", "425 to 650 °C": "no growth of CoSi2, with solid SiC favoured"}, "°C": [100, 150, 200, 250, 300, 350, 400], "Co in a cycle": [0, 0, 0, 0, 0, 0, 0], "Si in a cycle": [0, 0, 0, 0, 0, 0, 0], "Co from the precursor alone, with no sink for its carbon": [0, 0, 0, 0, 0, 0, 0], "Co from the precursor alone, if its residues can form solids, and its carbon graphite, with no barrier": [0, 0, 0, 0, 0, 0, 0.041], "still_changing_in_the_last_cycle": "75 °C", "C left in broken ligands by its first dose": [15, 14, 13, 13, 14, 13, 14], "at_400_°C_where_the_cycles_give_no_growth": {"left_on_each_nm2": {"Si*": 15, "CHCC*": 3.7, "N*": 1.6, "CHC(CH)N*": 0.71}, "most_limiting_step": "The face is still slowly filling with C, of which the doses remove less than they bring."}}, "optB88-vdW": {"outcomes": {"50 to 250 °C": "no growth of CoSi2, with solid C favoured", "275 to 325 °C": "no growth of CoSi2, with solid Si3N4 favoured", "350 °C": "no growth of CoSi2, with solid C favoured", "375 °C": "no growth of CoSi2, with solid Si3N4 favoured", "400 to 650 °C": "no growth of CoSi2, with solid C favoured"}, "°C": [100, 150, 200, 250, 300, 350, 400], "Co in a cycle": [0, 0, 0, 0, 0, 0, 0], "Si in a cycle": [0, 0, 0, 0, 0, 0, 0], "Co from the precursor alone, with no sink for its carbon": [0, 0, 0, 0, -0.0059, 0, 0], "Co from the precursor alone, if its residues can form solids, and its carbon graphite, with no barrier": [0, 0, 0, 0, 0, 0.45, 2.4], "still_changing_in_the_last_cycle": "75 °C", "C left in broken ligands by its first dose": [29, 28, 27, 20, 24, 21, 17], "at_400_°C_where_the_cycles_give_no_growth": {"left_on_each_nm2": {"Si*": 15, "CHCC*": 5.2, "C2*": 0.11}, "most_limiting_step": "The face is still slowly filling with C, of which the doses remove less than they bring."}}, "RPBE": {"outcomes": {"50 to 650 °C": "no growth of CoSi2"}, "°C": [100, 150, 200, 250, 300, 350, 400], "Co in a cycle": [0, 0, 0, 0, 0, 0, 0], "Si in a cycle": [0.0083, 0, 0, 0, 0, 0, 0], "Co from the precursor alone, with no sink for its carbon": [0, 0, 0, 0, 0, 0, "etches all within reach"], "Co from the precursor alone, if its residues can form solids, and its carbon graphite, with no barrier": [0, 0, 0, 0, 0, 0, 0], "still_changing_in_the_last_cycle": "100 to 125 °C", "C left in broken ligands by its first dose": [0, 0, 0, 0, 0, 0, 0], "at_400_°C_where_the_cycles_give_no_growth": {"left_on_each_nm2": {"Si*": 15}, "most_limiting_step": "None was confirmed. Making Si2H6(g) → 2 SiH2* + 2 H* ten times faster both ways raises the growth a few cycles later from 9.3e-06 to 6.7e-05, the most of 4 tried that pile up no residue, but that gain fades. Over the last 20 of 200 more cycles the mean growth is 8.7e-07 with that haste, and 1.7e-06 without. No other step was followed so long."}}, "rev-vdW-DF2, if every adsorbate crowds every other": {"50 to 650 °C": "no growth of CoSi2, with solid C favoured"}}, "one_simulated_cycle": {"about": "Cycle 100 of rev-vdW-DF2's simulation at 400 °C, on each nm². Only the largest amounts are given.", "doses": [{"dose": "Co(iPr-amd)2", "gases_given_off_less_taken_up": {}, "left_after_its_purge": {"Si*": 15, "CHCC*": 5.2, "C2*": 0.07}, "change_in_solids": {}}, {"dose": "Si2H6", "gases_given_off_less_taken_up": {}, "left_after_its_purge": {"Si*": 15, "CHCC*": 5.2, "C2*": 0.07}, "change_in_solids": {}}]}, "simulated_window_up_to_400_°C": {"rev-vdW-DF2": "none", "r²SCAN+rVV10": "none", "optB88-vdW": "none", "RPBE": "none", "agreement": "No functional has one.", "rev-vdW-DF2, if every adsorbate crowds every other": "none"}}